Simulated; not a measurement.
{"series": "exchange with a surface group, as the face changes (reaction: AsH₃(g) + Cl* → AsH₂* + HCl(g); crystal: GaP; cover of the other sites: none; other atom's group: H; at a surface Ga atom)", "what_changes": "the face", "about": "These values are gathered from the members' own records, and the series may have further members that aren't given here. A pair of members is compared in the methods that have both. The methods disagree on it if two put it in opposite orders, each by more than any stated margin, and it's otherwise too close to tell if one is within that margin. Signs are counted likewise. A percentage is null where the mean size is within the margin. Agreement between methods doesn't show that they're right.", "quantities": [{"quantity": "the barrier from the lowest earlier minimum on the surface to the saddle, in eV", "methods_and_checks": ["Plane-wave PAW DFT on slabs in VASP 6.6.1, with no zero-point terms. A learned potential proposed the structures, r²SCAN+rVV10 converged them, and any other method is a single point on those. This sort of step hasn't been checked against measurements. Where 17 of our saddles' energies from the gas were set against experiments, mostly for small molecules on silicon and metals, r²SCAN+rVV10 was off by 0.38 eV on average (70% of their mean size), and too low in 16. On the same structures the error was 0.30 eV (55%) in rev-vdW-DF2, 0.28 eV (51%) in RPBE. These checks, and any counts of repeated searches, are from calculations in our DFT code, another code. On our DFT code's structures for 81 cases, VASP's barriers and energies differed from that code's by a mean 0.016 eV in r²SCAN+rVV10 (1.4% of their mean size), by 0.009 eV or less in HSE06-D3(BJ) and RPBE (under 1%), and by 0.031 eV in rev-vdW-DF2 (3%). In the 38 quickest of 64 cases that were repeated whole, r²SCAN+rVV10's values differed by a median 0.013 eV (1%). But three of those searches ended with another path or site, and had values up to fourfold, or 1.5 eV, apart. RPBE has no dispersion term, so can put a state that dispersion binds, as it does a large adsorbed molecule, far too high. The methods' agreement is therefore also counted without it."], "members": [{"member": "(001)-2×4 with mixed dimers", "note": "Its own record lists a doubt. It counts from the gas bound at another site.", "r²SCAN+rVV10": 1.21, "HSE06-D3(BJ)": 1.27, "rev-vdW-DF2": 1.06, "RPBE": 1.0}, {"member": "(110)", "note": "Its own record lists a doubt. It counts from the gas bound at another site.", "r²SCAN+rVV10": 1.38, "HSE06-D3(BJ)": 1.42, "rev-vdW-DF2": 1.23, "RPBE": 1.12}], "agreement": {"margin": 0.03, "all methods but RPBE": {"on_each_member's_sign": {"agree": 2, "disagree": 0}, "on_each_pair's_order": {"agree": 1, "disagree": 0}}, "all methods": {"on_each_member's_sign": {"agree": 2, "disagree": 0}, "on_each_pair's_order": {"agree": 1, "disagree": 0}}, "HSE06-D3(BJ) against r²SCAN+rVV10": {"on_each_member's_sign": {"agree": 2, "disagree": 0}, "on_each_pair's_order": {"agree": 1, "disagree": 0}, "mean_difference": 0.05, "mean_absolute_difference_as_percent_of_the_mean_size": 3.9, "mean_absolute_difference_in_changes_between_members_as_percent_of_their_mean_size": 11.8}, "rev-vdW-DF2 against r²SCAN+rVV10": {"on_each_member's_sign": {"agree": 2, "disagree": 0}, "on_each_pair's_order": {"agree": 1, "disagree": 0}, "mean_difference": -0.15, "mean_absolute_difference_as_percent_of_the_mean_size": 11.6, "mean_absolute_difference_in_changes_between_members_as_percent_of_their_mean_size": 0.0}, "RPBE against r²SCAN+rVV10": {"on_each_member's_sign": {"agree": 2, "disagree": 0}, "on_each_pair's_order": {"agree": 1, "disagree": 0}, "mean_difference": -0.235, "mean_absolute_difference_as_percent_of_the_mean_size": 18.1, "mean_absolute_difference_in_changes_between_members_as_percent_of_their_mean_size": 29.4}}}, {"quantity": "the largest rise on the whole way from the reactants to the products, any desorption included, in eV", "methods_and_checks": ["Plane-wave PAW DFT on slabs in VASP 6.6.1, with no zero-point terms. A learned potential proposed the structures, r²SCAN+rVV10 converged them, and any other method is a single point on those. This sort of step hasn't been checked against measurements. Where 17 of our saddles' energies from the gas were set against experiments, mostly for small molecules on silicon and metals, r²SCAN+rVV10 was off by 0.38 eV on average (70% of their mean size), and too low in 16. On the same structures the error was 0.30 eV (55%) in rev-vdW-DF2, 0.28 eV (51%) in RPBE. These checks, and any counts of repeated searches, are from calculations in our DFT code, another code. On our DFT code's structures for 81 cases, VASP's barriers and energies differed from that code's by a mean 0.016 eV in r²SCAN+rVV10 (1.4% of their mean size), by 0.009 eV or less in HSE06-D3(BJ) and RPBE (under 1%), and by 0.031 eV in rev-vdW-DF2 (3%). In the 38 quickest of 64 cases that were repeated whole, r²SCAN+rVV10's values differed by a median 0.013 eV (1%). But three of those searches ended with another path or site, and had values up to fourfold, or 1.5 eV, apart. RPBE has no dispersion term, so can put a state that dispersion binds, as it does a large adsorbed molecule, far too high. The methods' agreement is therefore also counted without it."], "members": [{"member": "(001)-2×4 with mixed dimers", "note": "Its own record lists a doubt. It counts from the gas bound at another site.", "r²SCAN+rVV10": 1.49, "HSE06-D3(BJ)": 1.57, "rev-vdW-DF2": 1.26, "RPBE": 1.0}, {"member": "(110)", "note": "Its own record lists a doubt. It counts from the gas bound at another site.", "r²SCAN+rVV10": 1.8, "HSE06-D3(BJ)": 1.88, "rev-vdW-DF2": 1.6, "RPBE": 1.13}], "agreement": {"margin": 0.03, "all methods but RPBE": {"on_each_member's_sign": {"agree": 2, "disagree": 0}, "on_each_pair's_order": {"agree": 1, "disagree": 0}}, "all methods": {"on_each_member's_sign": {"agree": 2, "disagree": 0}, "on_each_pair's_order": {"agree": 1, "disagree": 0}}, "HSE06-D3(BJ) against r²SCAN+rVV10": {"on_each_member's_sign": {"agree": 2, "disagree": 0}, "on_each_pair's_order": {"agree": 1, "disagree": 0}, "mean_difference": 0.08, "mean_absolute_difference_as_percent_of_the_mean_size": 4.9, "mean_absolute_difference_in_changes_between_members_as_percent_of_their_mean_size": 0.0}, "rev-vdW-DF2 against r²SCAN+rVV10": {"on_each_member's_sign": {"agree": 2, "disagree": 0}, "on_each_pair's_order": {"agree": 1, "disagree": 0}, "mean_difference": -0.215, "mean_absolute_difference_as_percent_of_the_mean_size": 13.1, "mean_absolute_difference_in_changes_between_members_as_percent_of_their_mean_size": 9.7}, "RPBE against r²SCAN+rVV10": {"on_each_member's_sign": {"agree": 2, "disagree": 0}, "on_each_pair's_order": {"agree": 1, "disagree": 0}, "mean_difference": -0.58, "mean_absolute_difference_as_percent_of_the_mean_size": 35.3, "mean_absolute_difference_in_changes_between_members_as_percent_of_their_mean_size": 58.1}}}, {"quantity": "the saddle's energy from the gas, in eV", "methods_and_checks": ["Plane-wave PAW DFT on slabs in VASP 6.6.1, with no zero-point terms. A learned potential proposed the structures, r²SCAN+rVV10 converged them, and any other method is a single point on those. This sort of step hasn't been checked against measurements. Where 17 of our saddles' energies from the gas were set against experiments, mostly for small molecules on silicon and metals, r²SCAN+rVV10 was off by 0.38 eV on average (70% of their mean size), and too low in 16. On the same structures the error was 0.30 eV (55%) in rev-vdW-DF2, 0.28 eV (51%) in RPBE. These checks, and any counts of repeated searches, are from calculations in our DFT code, another code. On our DFT code's structures for 81 cases, VASP's barriers and energies differed from that code's by a mean 0.016 eV in r²SCAN+rVV10 (1.4% of their mean size), by 0.009 eV or less in HSE06-D3(BJ) and RPBE (under 1%), and by 0.031 eV in rev-vdW-DF2 (3%). In the 38 quickest of 64 cases that were repeated whole, r²SCAN+rVV10's values differed by a median 0.013 eV (1%). But three of those searches ended with another path or site, and had values up to fourfold, or 1.5 eV, apart. RPBE has no dispersion term, so can put a state that dispersion binds, as it does a large adsorbed molecule, far too high. The methods' agreement is therefore also counted without it."], "members": [{"member": "(001)-2×4 with mixed dimers", "note": "Its own record lists a doubt.", "r²SCAN+rVV10": 0.35, "HSE06-D3(BJ)": 0.26, "rev-vdW-DF2": 0.43, "RPBE": 0.9}, {"member": "(110)", "note": "Its own record lists a doubt.", "r²SCAN+rVV10": 0.41, "HSE06-D3(BJ)": 0.26, "rev-vdW-DF2": 0.42, "RPBE": 0.87}], "agreement": {"margin": 0.03, "all methods but RPBE": {"on_each_member's_sign": {"agree": 2, "disagree": 0}, "on_each_pair's_order": {"agree": 0, "disagree": 0, "too_close_to_tell": 1}}, "all methods": {"on_each_member's_sign": {"agree": 2, "disagree": 0}, "on_each_pair's_order": {"agree": 0, "disagree": 0, "too_close_to_tell": 1}}, "HSE06-D3(BJ) against r²SCAN+rVV10": {"on_each_member's_sign": {"agree": 2, "disagree": 0}, "on_each_pair's_order": {"agree": 0, "disagree": 0, "too_close_to_tell": 1}, "mean_difference": -0.12, "mean_absolute_difference_as_percent_of_the_mean_size": 31.6, "mean_absolute_difference_in_changes_between_members_as_percent_of_their_mean_size": 100.0}, "rev-vdW-DF2 against r²SCAN+rVV10": {"on_each_member's_sign": {"agree": 2, "disagree": 0}, "on_each_pair's_order": {"agree": 0, "disagree": 0, "too_close_to_tell": 1}, "mean_difference": 0.045, "mean_absolute_difference_as_percent_of_the_mean_size": 11.8, "mean_absolute_difference_in_changes_between_members_as_percent_of_their_mean_size": 116.7}, "RPBE against r²SCAN+rVV10": {"on_each_member's_sign": {"agree": 2, "disagree": 0}, "on_each_pair's_order": {"agree": 0, "disagree": 0, "too_close_to_tell": 1}, "mean_difference": 0.505, "mean_absolute_difference_as_percent_of_the_mean_size": 132.9, "mean_absolute_difference_in_changes_between_members_as_percent_of_their_mean_size": 150.0}}}, {"quantity": "the adsorption energy, in eV", "methods_and_checks": ["Plane-wave PAW DFT on slabs in VASP 6.6.1, with no zero-point terms. A learned potential proposed the structures, r²SCAN+rVV10 converged them, and any other method is a single point on those. This sort of step hasn't been checked against measurements. Where 17 of our saddles' energies from the gas were set against experiments, mostly for small molecules on silicon and metals, r²SCAN+rVV10 was off by 0.38 eV on average (70% of their mean size), and too low in 16. On the same structures the error was 0.30 eV (55%) in rev-vdW-DF2, 0.28 eV (51%) in RPBE. These checks, and any counts of repeated searches, are from calculations in our DFT code, another code. On our DFT code's structures for 81 cases, VASP's barriers and energies differed from that code's by a mean 0.016 eV in r²SCAN+rVV10 (1.4% of their mean size), by 0.009 eV or less in HSE06-D3(BJ) and RPBE (under 1%), and by 0.031 eV in rev-vdW-DF2 (3%). In the 38 quickest of 64 cases that were repeated whole, r²SCAN+rVV10's values differed by a median 0.013 eV (1%). But three of those searches ended with another path or site, and had values up to fourfold, or 1.5 eV, apart. RPBE has no dispersion term, so can put a state that dispersion binds, as it does a large adsorbed molecule, far too high. The methods' agreement is therefore also counted without it."], "members": [{"member": "(001)-2×4 with mixed dimers", "note": "Its own record lists a doubt. In its adsorbed state a bond of the surface's own has already changed. Its adsorbed state lies past the path's highest saddle, and isn't the one in which the gas first binds.", "r²SCAN+rVV10": -0.94, "HSE06-D3(BJ)": -1.1, "rev-vdW-DF2": -0.73, "RPBE": -0.21}, {"member": "(110)", "note": "Its own record lists a doubt.", "r²SCAN+rVV10": -0.97, "HSE06-D3(BJ)": -1.16, "rev-vdW-DF2": -0.81, "RPBE": -0.25}], "agreement": {"margin": 0.03, "all methods but RPBE": {"on_each_member's_sign": {"agree": 2, "disagree": 0}, "on_each_pair's_order": {"agree": 0, "disagree": 0, "too_close_to_tell": 1}}, "all methods": {"on_each_member's_sign": {"agree": 2, "disagree": 0}, "on_each_pair's_order": {"agree": 0, "disagree": 0, "too_close_to_tell": 1}}, "HSE06-D3(BJ) against r²SCAN+rVV10": {"on_each_member's_sign": {"agree": 2, "disagree": 0}, "on_each_pair's_order": {"agree": 0, "disagree": 0, "too_close_to_tell": 1}, "mean_difference": -0.175, "mean_absolute_difference_as_percent_of_the_mean_size": 18.3, "mean_absolute_difference_in_changes_between_members_as_percent_of_their_mean_size": 100.0}, "rev-vdW-DF2 against r²SCAN+rVV10": {"on_each_member's_sign": {"agree": 2, "disagree": 0}, "on_each_pair's_order": {"agree": 0, "disagree": 0, "too_close_to_tell": 1}, "mean_difference": 0.185, "mean_absolute_difference_as_percent_of_the_mean_size": 19.4, "mean_absolute_difference_in_changes_between_members_as_percent_of_their_mean_size": 166.7}, "RPBE against r²SCAN+rVV10": {"on_each_member's_sign": {"agree": 2, "disagree": 0}, "on_each_pair's_order": {"agree": 0, "disagree": 0, "too_close_to_tell": 1}, "mean_difference": 0.725, "mean_absolute_difference_as_percent_of_the_mean_size": 75.9, "mean_absolute_difference_in_changes_between_members_as_percent_of_their_mean_size": 33.3}}}, {"quantity": "the reaction energy, in eV", "methods_and_checks": ["Plane-wave PAW DFT on slabs in VASP 6.6.1, with no zero-point terms. A learned potential proposed the structures, r²SCAN+rVV10 converged them, and any other method is a single point on those. This sort of step hasn't been checked against measurements. Where 17 of our saddles' energies from the gas were set against experiments, mostly for small molecules on silicon and metals, r²SCAN+rVV10 was off by 0.38 eV on average (70% of their mean size), and too low in 16. On the same structures the error was 0.30 eV (55%) in rev-vdW-DF2, 0.28 eV (51%) in RPBE. These checks, and any counts of repeated searches, are from calculations in our DFT code, another code. On our DFT code's structures for 81 cases, VASP's barriers and energies differed from that code's by a mean 0.016 eV in r²SCAN+rVV10 (1.4% of their mean size), by 0.009 eV or less in HSE06-D3(BJ) and RPBE (under 1%), and by 0.031 eV in rev-vdW-DF2 (3%). In the 38 quickest of 64 cases that were repeated whole, r²SCAN+rVV10's values differed by a median 0.013 eV (1%). But three of those searches ended with another path or site, and had values up to fourfold, or 1.5 eV, apart. RPBE has no dispersion term, so can put a state that dispersion binds, as it does a large adsorbed molecule, far too high. The methods' agreement is therefore also counted without it."], "members": [{"member": "(001)-2×4 with mixed dimers", "note": "Its own record lists a doubt.", "r²SCAN+rVV10": 0.56, "HSE06-D3(BJ)": 0.47, "rev-vdW-DF2": 0.53, "RPBE": 0.54}, {"member": "(110)", "note": "Its own record lists a doubt.", "r²SCAN+rVV10": 0.51, "HSE06-D3(BJ)": 0.38, "rev-vdW-DF2": 0.48, "RPBE": 0.54}], "agreement": {"margin": 0.03, "all methods but RPBE": {"on_each_member's_sign": {"agree": 2, "disagree": 0}, "on_each_pair's_order": {"agree": 1, "disagree": 0}}, "all methods": {"on_each_member's_sign": {"agree": 2, "disagree": 0}, "on_each_pair's_order": {"agree": 0, "disagree": 0, "too_close_to_tell": 1}}, "HSE06-D3(BJ) against r²SCAN+rVV10": {"on_each_member's_sign": {"agree": 2, "disagree": 0}, "on_each_pair's_order": {"agree": 1, "disagree": 0}, "mean_difference": -0.11, "mean_absolute_difference_as_percent_of_the_mean_size": 20.6, "mean_absolute_difference_in_changes_between_members_as_percent_of_their_mean_size": 80.0}, "rev-vdW-DF2 against r²SCAN+rVV10": {"on_each_member's_sign": {"agree": 2, "disagree": 0}, "on_each_pair's_order": {"agree": 1, "disagree": 0}, "mean_difference": -0.03, "mean_absolute_difference_as_percent_of_the_mean_size": 5.6, "mean_absolute_difference_in_changes_between_members_as_percent_of_their_mean_size": 0.0}, "RPBE against r²SCAN+rVV10": {"on_each_member's_sign": {"agree": 2, "disagree": 0}, "on_each_pair's_order": {"agree": 0, "disagree": 0, "too_close_to_tell": 1}, "mean_difference": 0.005, "mean_absolute_difference_as_percent_of_the_mean_size": 4.7, "mean_absolute_difference_in_changes_between_members_as_percent_of_their_mean_size": 100.0}}}]}